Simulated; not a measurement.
{"formula": "RaHg2F8", "space_group": "I422", "property": "relaxed structure and formation energy", "method": {"name": "r²SCAN", "program": "dft", "known_error": "On oxides and halides in our tests, it missed measured formation enthalpies by 0.07 eV per atom and volumes by 1% on average."}, "notes": ["A learned potential took the relaxation's first steps, and DFT finished it. No distortion of lower symmetry was looked for, except any that an order of spins or orbitals brings, so the crystal may be unstable against one.", "The values with spin–orbit coupling rest on a further run, with no atom moved and the spins started along c. All the others leave it out.", "The hull is built from a list of measured and predicted phases of these elements, in the same method. Most of those were relaxed by a learned potential and then loosely by DFT, which in a few left the potential's cell as it was.", "The formation energy is relative to bcc Ra, solid Hg and F₂ molecules.", "Our list of phases has no other structure of this formula, so none was compared.", "Nearly all the compounds of Ra from which the hull is built are copies of like elements' compounds, so a missing competing phase is likelier than usual.", "Radium has no stable isotope, so this crystal is radioactive.", "Its gap is called direct or indirect in the zone of the magnetic cell, which is twice as large as the crystal's primitive cell and folds its bands.", "With spin–orbit coupling a gap in r²SCAN is usually too narrow, so it needn't be nearer the real one than the gap without.", "r²SCAN can choose the wrong magnetic order, or give one to a crystal that really has none."], "structure": {"cell": {"a": 5.682, "c": 12.913}, "sites": [["Ra", "2a", 0, 0, 0], ["Hg", "4d", 0, 0.5, 0.25], ["F", "16k", 0.1856, 0.3069, 0.8566]], "relaxed_in": "r²SCAN", "before_relaxation": {"source": "a guess, made by putting other elements into another crystal's structure, with its cell estimated from like compounds, by learned potentials and a fit to DFT's volumes", "space_group": "I422", "cell": {"a": 5.771, "c": 12.395}, "sites": [["Ra", "2a", 0, 0, 0], ["Hg", "4d", 0, 0.5, 0.25], ["F", "16k", 0.188, 0.3019, 0.8604]]}}, "values": {"formation_energy_eV_per_atom": -2.037, "energy_above_hull_meV_per_atom": 22, "cohesive_energy_eV_per_atom": 2.89, "band_gap_eV": 1.04, "gap_is_direct": false, "least_direct_gap_eV": 1.07, "density_g_per_cm3": 6.21, "volume_Å3_per_atom": 18.95, "magnetic_order": "antiferromagnetic", "kind_of_order_is_decided_in_this_method": true, "net_moment_μB_per_formula_unit": 0.0, "formation_energy_with_spin_orbit_eV_per_atom": -2.046, "band_gap_with_spin_orbit_eV": 0.93, "dimensions_of_bonding": 3, "is_polar": false, "nearest_neighbours_Å": {"Hg–F": 2.05, "Ra–F": 2.75}, "neighbours": {"Ra": "8 F at 2.75 Å", "Hg": "4 F at 2.05 Å [HgF₄ square, angles 84 to 96°]", "F": "1 Hg at 2.05 Å and 1 Ra at 2.75 Å"}, "lowest_mixture_of_other_formulas": [{"formula": "RaHgF6", "space_group": "R-3m", "share_of_atoms": 0.727, "formation_energy_eV_per_atom": -2.227, "structure_is_by_analogy": true}, {"formula": "HgF2", "space_group": "Fm-3m", "share_of_atoms": 0.273, "formation_energy_eV_per_atom": -1.614, "structure_is_from": "the Materials Project"}], "energy_above_that_mixture_meV_per_atom": 22}, "notes_on_the_results": {"notes": ["Through its 8 F, Ra shares corners with 8 Hg. Through its 4 F, Hg shares corners with 4 Ra.", "The relaxed crystal is itself among the listed phases, one built by analogy with a form of BaHg₂F₈.", "At its size, the gap in r²SCAN is typically 20 to 40% too narrow, by our tests, and can be under half the real one."]}, "run_times": {"relaxation_and_ground_state": ["The learned potential PET-MAD, first guess at the structure, which DFT may not use (11 atoms): 17 s on 4 vCPUs (AMD EPYC).", "r²SCAN single point, 12 runs: from 13 s (11 atoms, 75 k-points, light settings) to 81 s (11 atoms, 200 k-points, spin-polarised) on 4 vCPUs (Intel Xeon), summing to 10 min.", "r²SCAN single point, 2 runs (22 atoms, spin-polarised): 11 s (36 k-points, light settings) and 29 s (100 k-points) on 16 vCPUs.", "r²SCAN relaxation (11 atoms, 5×5×5 k-mesh, spin-polarised, 6 steps): 33 s on 16 vCPUs (AMD EPYC).", "r²SCAN single point with band energies, 3 runs (22 atoms, spin-polarised): from 28 s (100 k-points, bands at 25 k-points) to 35 s (100 k-points, bands at 22 k-points) on 16 vCPUs, summing to 97 s.", "r²SCAN+SOC single point with band energies, 2 runs (22 atoms, 16 k-points): 69 s (bands at 12 k-points) and 7.0 min (with a search for the band edges over many further k-points) on 16 vCPUs (AMD EPYC).", "Together these used 3.6 vCPU-hours."]}}